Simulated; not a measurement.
{"formula": "Ta4Pt2C", "space_group": "Fd-3m", "property": "electric field gradients and quadrupole couplings", "method": {"name": "r²SCAN", "program": "dft", "known_error": "These runs use's own PAW data, which differ from the ground state's."}, "notes": ["The gradients are for atoms at rest. Vzz is the tensor's principal value of largest size. A coupling is the size of eQVzz/h, for the isotope's tabulated quadrupole moment Q (Stone, IAEA, INDC(NDS)-0833, 2021). A site's number counts its element's sites in the structure's order.", "Spin–orbit coupling is left out, which can move the gradients at and beside Ta and Pt. In our tests it moved some heavy elements' by next to nothing, and Bi's in Bi₂Se₃ by over half.", "We haven't compared a gradient at Pt with measurement, so the known error doesn't cover it."], "caution": "Some of these results are doubtful; see the notes after them.", "structure": {"origin_choice": 2, "cell": {"a": 12.004}, "sites": [["Ta", "16c", 0, 0, 0], ["Ta", "48f", 0.4466, 0.125, 0.125], ["Pt", "32e", 0.2101, 0.2101, 0.2101], ["C", "16d", 0.5, 0.5, 0.5]], "relaxed_in": "r²SCAN", "starting_structure": "a guess, made by putting other elements into another crystal's structure, and relaxing or resizing it with learned potentials"}, "values": {"sites": {"Ta1": {"Vzz_1e21_V_per_m2": -23.6, "asymmetry": 0.0, "isotope": "181Ta", "quadrupole_coupling_size_MHz": 1806, "highest_NQR_line_MHz": 387}, "Ta2": {"Vzz_1e21_V_per_m2": -13.5, "asymmetry": 0.73, "isotope": "181Ta", "quadrupole_coupling_size_MHz": 1032, "highest_NQR_line_MHz": 209}, "Pt": {"Vzz_1e21_V_per_m2": -9.47, "asymmetry": 0.0, "Vzz_axis": "along ⟨111⟩"}, "C": {"Vzz_1e21_V_per_m2": 0.22, "asymmetry": 0.0}}}, "ground_state": {"method": "r²SCAN", "program": "dft", "energy_above_hull_meV_per_atom": 30, "magnetic_order": "none"}, "notes_on_the_results": {"notes": ["Among the atoms of Pt, Vzz lies along 4 different directions.", "By Löwdin's projections in the DFT code, Pt's d orbitals hold 8.80 electrons, and dxy + dx²−y² − (dxz + dyz)/2 − dz² is −0.10, with z along the axis of Vzz. These counts move charge from anions to cations, so they compare only between sites with like neighbours, and to about 0.03 electron. A positive imbalance makes Vzz more positive, but uneven p orbitals, which aren't counted, often outweigh it.", "The gradient at Pt is what is left of large parts that cancel.", "At Ta1, Ta2 and C, a coarser mesh of k-points may change the gradient by up to a quarter, or by 0.04 × 10²¹ V/m² where it is small."]}, "run_times": {"this_property": ["r²SCAN single point with electric field gradients (28 atoms, 6×6×6 k-mesh): 2.0 min on 4 vCPUs (Intel Xeon).", "r²SCAN single point with electric field gradients on a coarser k-mesh as a check (28 atoms, 5×5×5 k-mesh): 36 s on 4 vCPUs (Intel Xeon).", "r²SCAN single point (28 atoms, 6×6×6 k-mesh): 14 s on 16 vCPUs (Intel Xeon).", "Together these used 14 vCPU-minutes."]}}